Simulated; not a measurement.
{"formula": "VGe2", "space_group": "I4/mcm", "property": "optical response and colour of a metal", "method": {"name": "r²SCAN", "program": "dft", "known_error": "In our tests on 21 metals, its reflectance near 633 nm missed the measured one by 4 percentage points in the median, but by 19 to 28 in copper, TiN and AuAl₂, and in an earlier test by 38 in VN."}, "notes": ["The spectrum is that of independent particles, without local fields or spin–orbit coupling. The free electrons' damping isn't calculated, but taken as 0.1 eV. The transitions between bands are smeared by 0.1 eV, and their lifetimes, which would smooth peaks and dips, are left out.", "A reflectance is a flat surface's at normal incidence, and the colour is that of its mirror reflection in daylight. They and ε are means over polarisations. The film is free-standing and has that mean ε, and the sunlight is AM1.5G. The sphere is far smaller than the wavelength, and a value for a range is a mean over photon energy. The dip is the lowest clear local minimum from 390 to 750 nm, and its place is only rough.", "These are the figures of the magnetic order that is given, and can change much with that order. The plasma energy and colour can be far off if the moments are false.", "The lowest plasmon is taken as the first energy at which ε₁ rises through zero with an ε₂ under 2, or under 5 if that zero is sharp. The strongest peak of energy loss can lie far higher. Over 8 eV ε₁ often grazes zero, so the plasmon can be many eV wide, and another zero could have counted. Its energy hasn't been tested against measurement."], "caution": "The crystal's structure or ground state is in some doubt; see the notes after the results.", "structure": {"cell": {"a": 6.149, "c": 5.068}, "sites": [["V", "4a", 0, 0, 0.25], ["Ge", "8h", 0.1573, 0.6573, 0]], "relaxed_in": "r²SCAN", "starting_structure": "a calculated one from the Alexandria database"}, "values": {"unscreened_plasma_energy_of_free_electrons_eV": 3.61, "least_unscreened_plasma_energy_over_polarisations_eV": 3.55, "polarisation_of_plasmon_and_onset": "none, as they are those of the mean ε", "lowest_plasmon_eV": 18.35, "interband_onset_eV": null, "reflectance_percent": {"450 nm": 52, "550 nm": 54, "633 nm": 55, "650 nm": 55}, "permittivity_at_633_nm": {"ε1": 7.9, "ε2": 29}, "dip_in_reflectance": {"wavelength_nm": 460, "reflectance_percent": 52}, "interband_ε2": {"0.5 eV": 44, "0.75 eV": 48, "1 eV": 48, "1.25 eV": 32, "1.5 eV": 26, "2 eV": 28, "3 eV": 25, "5 eV": 14}, "colour_CIELAB": {"L*": 78, "a*": 1, "b*": 1, "C*": 2}, "sunlight_absorbed_by_an_opaque_piece_percent": 43, "daylight_through_a_10_nm_film_percent": 17, "width_of_hyperbolic_range_eV": 0.0, "absorption_of_a_small_sphere_in_water_um2_per_um3": {"400 to 700 nm": 9.2, "700 to 1350 nm": 4.4}, "mean_interband_ε2_from_800_to_2500_nm": 41}, "ground_state": {"method": "r²SCAN", "program": "dft", "energy_above_hull_meV_per_atom": 157, "magnetic_order": "antiferromagnetic"}, "notes_on_the_results": {"notes": ["The free electrons' plasma energy is 3.61 eV (3.6 across c and 3.5 along c). The mean ε₁ first rises through zero at 0.53 eV, but with an ε₂ of 52 that is too damped to count as a plasmon. The lowest zero that is sharp, or has little loss, is the plasmon at 18.35 eV.", "Up to 8 eV, the mean ε₂ of the transitions between bands has a local peak of 56 at 0.9 eV. It is already over 1 at 0.3 eV, the lowest energy that is looked at, so no onset is given. A clear window, in which it stays under 1 just above the plasmon, is looked for only where the plasmon lies under 5 eV.", "At 633 nm, by axis, ε is 9.6 + 23i across c and 4.4 + 39i along c. Depending on the polarisation, it reflects 52% across c and 63% along c, a contrast of 11 points.", "The absorption of a small sphere of it in water has no strong, clear peak between 0.5 and 5 eV, but rises to 35 μm² per μm³ by 5 eV. The sphere's plasmon needs ε₁ near −3.5 and a small ε₂.", "From 3.00 eV to 3.44 eV, ε₁ is negative for one polarisation and positive for another, and that is the widest of several such stretches. But to count as hyperbolic it has to be larger in size than ε₂ in both, and no such range is 0.05 eV wide. Within that stretch it comes nearest at 3.28 eV, where ε is 3.3 + 24i across c and −2.9 + 22i along c.", "The remaining notes are on the crystal's structure and ground state.", "Another structure of this formula, one from the Materials Project in space group P6_222, lies 62 meV per atom below the crystal.", "Only some starts reach its moments, and DFT often gives such a metal moments that the real one lacks, so this one's may not be real."]}, "run_times": {"this_property": ["r²SCAN single point with independent-particle optics (12 atoms, 448 k-points, 112-point k-mesh for the optics, 162 bands, k·p interpolation between the k-points, spin-polarised): 1.8 min on 16 vCPUs (Intel Xeon)."]}}